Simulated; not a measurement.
{"material": "rutile GeO₂, stress-free", "wanted": "its permittivity, soft modes and gap, as a capacitor's dielectric", "series": ["rutile MO₂, stress-free: M changes"], "method": "Plane-wave PAW DFT in VASP 6.6.1 (a patched build, r10), at 0 K and without spin, in a neutral periodic cell, Ge₈O₁₆. It has a cutoff of 600 eV, mostly the GW potentials, a correction for Pulay stress, and 16 k-points, moved a quarter of a step off Γ. The learned potential PET-MAD searched for distortions from 34 shaken starts, and PBEsol relaxed its lowest minimum. Each functional relaxed the atoms and the lattice itself, and went on downhill wherever a vibration at Γ was unstable, alone or with a strain, whose stiffness was taken from the learned potential. So only distortions with this cell's period were tried. Force constants are by central differences: along all 69 directions in PBEsol, and along the soft and polar ones (6 in r²SCAN+rVV10 and 6 in the LDA) in the others, with PBEsol's between the rest. Optical permittivities and Born charges are by perturbation theory, which VASP doesn't have for meta-GGAs. So each permittivity that is labelled r²SCAN+rVV10 has that functional's structure and forces, but PBEsol's optical part and Born charges on that structure. For fields of 1 MV/cm, the atoms are relaxed at fixed strain under the field's forces on their zero-field Born charges, with the symmetry that the field leaves. Gaps are on a finer mesh through Γ. A hybrid's is for the r²SCAN+rVV10 structure, as PBEsol's gap there plus the hybrid's change from it on a coarse mesh. The dielectric-dependent hybrid is PBE0 with its share of exact exchange set to 1 over PBEsol's mean optical permittivity there. In r²SCAN+rVV10 the force on an atom of Ge has a numerical ripple as it crosses the real-space grid. That was measured by sliding the whole crystal rigidly, at one k-point, and taken off the force constants, though some of it remains in the structure and in the values in a field. G₀W₀'s gap is likewise PBEsol's plus its change, from PBEsol's orbitals in the primitive cell, with full-frequency screening and the basis extrapolated from cutoffs of 250 and 400 eV.", "definitions": "Permittivities are relative and at fixed strain, for one domain with classical ions at 0 K, and have no part from moving walls, hopping defects or carriers. a, b and c are the conventional axes of the ideal rutile structure, as this cell deforms them. Where it shears them, values along a, b and c are along the three perpendicular directions that lie nearest to them. A mean is a third of the trace. A numerical range is for every force constant being 0.1 eV/Å² stiffer or softer, and a permittivity is given as over a value where a direction that carries a dipole is too flat to resolve. The permittivity between two fields is the change in electric displacement over the change in field, each applied to the relaxed cell. An axis's soft mode is the lowest transverse vibration that gives at least a tenth of the ions' permittivity along it, or else the one that gives most. Where several give about a tenth, a slight change in the forces can change which that is. A negative frequency is an imaginary one. A polar distortion is one that allows a polarisation which the ions on their ideal sites wouldn't, and may be only a dopant's off-centring. Shifts are from the nearest ideal sites, less the anions' mean shift. Their polarisation has no part from the electrons, and includes that of the atoms that move around a dopant or vacancy, which isn't ferroelectricity. Space groups hold within 0.012 Å, and coordinations are Hoppe's effective ones. A cell's framework is the bonds of the cations on Ge's sites, up to 1.3 times each one's mean length. The cell counts as its phase while it keeps most of the ideal framework's bonds, gains few others, and keeps roughly its shape, so it may be tilted, distorted, or rebuilt around a dopant.", "known_errors": ["Against measurements, where the first method is judged by marks that were set beforehand. In these checks alone, a cell with any polar distortion counts as having a 1/ε of 0, since none of the measured crystals is ferroelectric.", "1/ε of rutile, anatase, SnO₂ and GeO₂ at room temperature, in r²SCAN+rVV10, PBEsol and the LDA: 7 values are off by a mean 27%, 31% and 21%, or with signs −23%, −31% and −19% (mark 20%). That misses.", "1/ε of rutile, titanates and BaZrO₃ under 50 K, in r²SCAN+rVV10, PBEsol and the LDA: 6 values are off by a mean 32%, 49% and 31%, or with signs −27%, −49% and −2.7% (mark 20%). That misses.", "1/ε between undoped oxides or their axes, in r²SCAN+rVV10, PBEsol and the LDA: 20 changes are off by 23%, 24% and 26% of their mean size (mark 50%); the sign is right in 20, 20 and 20 of 20 (mark 80%). That passes. Scored again afterwards, with each polar cell's own permittivity: 20 changes are off by 24%, 26% and 26% of their mean size; the sign is right in 20, 19 and 20 of 20.", "SrTiO₃'s permittivity between ±1 MV/cm at room temperature, from a fit that is probably extrapolated, and which of two directions in rutile a field lowers more, in r²SCAN+rVV10, PBEsol and the LDA: 1 value is off by 39%, 54% and 17%, or with signs 39%, 54% and 17% (mark 30%); the sign is right in 1, 1 and 1 of 1 (mark 100%). That misses.", "Undoped oxides' soft modes at room temperature, in r²SCAN+rVV10, PBEsol and the LDA: 11 values are off by a mean 17%, 27% and 15%, or with signs −14%, −27% and −9% (mark 15%). That misses.", "Undoped oxides' lattice constants at room temperature, in r²SCAN+rVV10, PBEsol and the LDA: 12 values are off by a mean 0.2%, 0.3% and 1.2%, or with signs −0.2%, −0.3% and −1.2% (mark 0.5%). That passes.", "Undoped oxides' optical permittivity, which for the first method is PBEsol's on its structure, in r²SCAN+rVV10, PBEsol and the LDA: 7 values are off by a mean 15%, 16% and 15%, or with signs 15%, 16% and 15% (mark 10%). That misses.", "Undoped oxides' gaps, mostly optical ones, in HSE06, the dielectric-dependent hybrid, r²SCAN+rVV10, PBEsol and the LDA: 18 values are off by a mean 8%, 6%, 29%, 42% and 40%, or with signs −2.6%, 3.0%, −29%, −42% and −40% (mark 10%); 11 changes are off by 38%, 20%, 38%, 48% and 43% of their mean size (mark 50%); the sign is right in 10, 11, 10, 9 and 10 of 11 (mark 80%). That passes.", "A ferroelectric cell's permittivity is that of one frozen domain. So a dopant or strain that makes it more polar can lower it here, and yet raise it at room temperature, by bringing the Curie point nearer. No such permittivity has a check against measurements.", "A finer k-mesh moved a soft mode's force constant by up to 0.1 eV/Å² in rutile, anatase and SrTiO₃, which is about 3% of a permittivity of 100, and 30% of one of 1,000. Equivalent axes can differ by as much. Four cases were repeated whole on finer meshes, which moved their gaps by under 1%.", "In the first 63 repeats in Quantum ESPRESSO, with other potentials, PBEsol's 1/ε differed by a median 3%. Soft crystals differed more: KTaO₃'s permittivity was about 330 here and 2,500 there, and BaO's 109 and 75.", "The learned potential slightly favours polar forms. Of the first 135 cells that were searched again from another seed, two ended lower, by 1 and 4 meV per formula unit. "], "static_permittivity_along_a_b_c": {"r²SCAN+rVV10": [13.9, 13.9, 10.5], "PBEsol": [15.8, 15.8, 11.1], "LDA": [14.3, 14.3, 10.7]}, "mean_static_permittivity": {"r²SCAN+rVV10": 12.8, "PBEsol": 14.3, "LDA": 13.1}, "optical_permittivity_along_a_b_c": {"PBEsol on the r²SCAN+rVV10 structure": [4.24, 4.24, 4.55], "PBEsol": [4.3, 4.3, 4.61], "LDA": [4.16, 4.16, 4.47]}, "along b (the most polarisable axis in PBEsol)": {"static_permittivity's_numerical_range": {"r²SCAN+rVV10": [13.8, 14.0], "PBEsol": [15.7, 15.9], "LDA": [14.2, 14.4]}, "permittivity_between_fields_of_±1_MV_per_cm": {"r²SCAN+rVV10": 13.9, "PBEsol": 15.8, "LDA": 14.3}, "polarisation_gained_in_each_field_uC_per_cm2": {"r²SCAN+rVV10": [1.14, 1.14], "PBEsol": [1.31, 1.31], "LDA": [1.18, 1.18]}, "energy_stored_in_each_field_J_per_cm3": {"r²SCAN+rVV10": [0.57, 0.57], "PBEsol": [0.66, 0.66], "LDA": [0.59, 0.59]}}, "soft_mode_along_a_b_c_per_cm": {"r²SCAN+rVV10": [312, 312, 509], "PBEsol": [285, 285, 486], "LDA": [300, 300, 502]}, "its_share_of_the_ions'_permittivity": {"r²SCAN+rVV10": [0.82, 0.82, 1.0], "PBEsol": [0.84, 0.84, 1.0], "LDA": [0.8, 0.8, 1.0]}, "the_cell's_lowest_and_highest_optical_vibration_per_cm": {"PBEsol": [148, 815]}, "gap_eV": {"r²SCAN+rVV10": 2.47, "PBEsol": 1.59, "LDA": 1.94, "HSE06": 3.77, "dielectric-dependent hybrid": 4.29, "G₀W₀": 4.25}, "dielectric-dependent_hybrid's_share_of_exact_exchange": 0.23, "space_group": {"r²SCAN+rVV10": "P4_2/mnm", "PBEsol": "P4_2/mnm", "LDA": "P4_2/mnm"}, "a_b_c_A": {"r²SCAN+rVV10": [4.404, 4.404, 2.875], "PBEsol": [4.427, 4.427, 2.883], "LDA": [4.382, 4.382, 2.867]}, "angles_deg": {"r²SCAN+rVV10": [90.0, 90.0, 90.0], "PBEsol": [90.0, 90.0, 90.0], "LDA": [90.0, 90.0, 90.0]}, "volume_per_formula_unit_A3": {"r²SCAN+rVV10": 27.87, "PBEsol": 28.25, "LDA": 27.52}, "mean_polar_shift_of_Ge_along_a_b_c_A": {"r²SCAN+rVV10": [0.0, 0.0, 0.0], "PBEsol": [0.0, 0.0, 0.0], "LDA": [0.0, 0.0, 0.0]}, "what_explains_them_in_r²SCAN+rVV10": {"by_element": {"Ge": {"mean_bond_A": 1.887, "shortest_bond_A": 1.879, "coordination": 6.0, "largest_shift_A": 0.0, "mean_PBEsol_born_charge_along_a_b_c_e": [4.11, 4.11, 4.42]}, "O": {"largest_shift_A": 0.0, "mean_PBEsol_born_charge_along_a_b_c_e": [-2.06, -2.06, -2.21]}}, "framework's_bonds": {"ideal": 48, "lost": 0, "new": 0}, "valence_edge": {"over_the_mean_potential_at_the_oxygen_cores_eV": 123.2, "elements'_shares": {"O": 1.0}}, "conduction_edge": {"over_the_mean_potential_at_the_oxygen_cores_eV": 125.66, "elements'_shares": {"Ge": 0.64, "O": 0.36}}}, "second_code": {"method": "PBEsol in Quantum ESPRESSO 7.5, with PseudoDojo's norm-conserving potentials at 100 Ry, on VASP's PBEsol structure and k-points. It has its own optical permittivity, Born charges and forces, with the ions free only along VASP's responses to fields. A negative inverse means that this structure is unstable there.", "1000_over_each_principal_static_permittivity": {"VASP": [63.2, 63.2, 89.8], "Quantum ESPRESSO": [62.8, 62.8, 88.2]}, "mean_optical_permittivity": {"VASP": 4.41, "Quantum ESPRESSO": 4.49}, "its_pressure_less_VASP's_GPa": -0.3}, "wholly_in_r²SCAN+rVV10": {"method": "The same structure and force constants, with r²SCAN+rVV10's own optical permittivity and Born charges, from finite fields on a k-mesh of their own. In tests in PBEsol, such meshes made the optical permittivity 2 to 3% too low.", "static_permittivity_along_a_b_c": [13.5, 13.5, 10.1], "optical_permittivity_along_a_b_c": [3.83, 3.83, 4.17]}, "r²SCAN+rVV10_structure": {"cell_A": [[4.404, 4.404, 0.0], [4.404, -4.404, 0.0], [-4.404, 0.0, -5.749]], "fractional_positions": {"Ge": "0.3750 0.8750 0.7500; 0.1250 0.6250 0.2500; 0.8750 0.3750 0.7500; 0.2500 0.2500 0.5000; 0.6250 0.1250 0.2500; 0.0000 0.0000 0.0000; 0.7500 0.7500 0.5000; 0.5000 0.5000 0.0000", "O": "0.3750 0.1807 0.7500; 0.3750 0.5693 0.7500; 0.0557 0.7500 0.5000; 0.4443 0.7500 0.5000; 0.1250 0.3193 0.2500; 0.1250 0.9307 0.2500; 0.1943 0.5000 0.0000; 0.8750 0.0693 0.7500; 0.8750 0.6807 0.7500; 0.5557 0.2500 0.5000; 0.9443 0.2500 0.5000; 0.6250 0.4307 0.2500; 0.3057 0.0000 0.0000; 0.6943 0.0000 0.0000; 0.6250 0.8193 0.2500; 0.8057 0.5000 0.0000"}}, "run_times": ["a search with the learned potential PET-MAD, 4 runs (12 to 24 atoms): 31 to 55 s each on 16 vCPUs (AMD EPYC, Intel Xeon).", "PBEsol permittivity and Born charges by perturbation theory in Quantum ESPRESSO (24 atoms): 1,494 s on 16 vCPUs (AMD EPYC).", "PBEsol forces on displaced atoms in Quantum ESPRESSO, 3 runs (24 atoms): 299 to 628 s each on 16 vCPUs (AMD EPYC, Intel Xeon)."]}